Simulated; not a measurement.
{"formula": "La2MnCo2", "space_group": "Immm", "property": "electric field gradients and quadrupole couplings", "method": {"name": "r²SCAN", "program": "dft", "known_error": "In our tests on 74 crystals, none a known magnet or with a U, 83 quadrupole couplings lay typically 10% from the measured ones, but small ones can be far off, and in four salts with nearly degenerate d orbitals Fe's Mössbauer splittings were mostly 1.6 to 3 times too large."}, "notes": ["The gradients are for atoms at rest. Vzz is the tensor's principal value of largest size. A coupling is the size of eQVzz/h, for the isotope's tabulated quadrupole moment Q (Stone, IAEA, INDC(NDS)-0833, 2021).", "The gradients are those of the magnetic state, whose order, uneven filling of the orbitals or slight distortion can give a site a gradient or an asymmetry that the structure's symmetry forbids. Where it makes a site's atoms differ, the largest is given. An NQR line leaves out the hyperfine field of that order, which would split it.", "The remaining notes are on the crystal's structure and ground state.", "r²SCAN puts the magnetic metals Cr, Fe and Co too low in energy beside many of their compounds, so one that has been made can seem unstable, most of all where that element is among its competing phases.", "r²SCAN can give a metal moments that are too large, or that the real one lacks, and can choose the wrong order."], "caution": "Some of these results are doubtful; see the notes after them.", "values": {"sites": {"La": {"Vzz_1e21_V_per_m2": 6.61, "asymmetry": 0.43, "isotope": "139La", "quadrupole_coupling_size_MHz": 32.9, "highest_NQR_line_MHz": 6.92}, "Mn": {"Vzz_1e21_V_per_m2": 7.72, "asymmetry": 0.26, "isotope": "55Mn", "quadrupole_coupling_size_MHz": 61.6, "highest_NQR_line_MHz": 18.2}, "Co": {"Vzz_1e21_V_per_m2": 3.06, "asymmetry": 0.69, "Vzz_axis": "at 83° to its shortest bond (to Mn)", "isotope": "59Co", "quadrupole_coupling_size_MHz": 31.1, "highest_NQR_line_MHz": 6.33}}}, "structure": {"cell": {"a": 4.047, "b": 5.846, "c": 8.732}, "sites": [["La", "4i", 0, 0, 0.2987], ["Mn", "2b", 0, 0.5, 0.5], ["Co", "4g", 0, 0.2521, 0]], "relaxed_in": "r²SCAN", "starting_structure": "a calculated one from the Alexandria database"}, "ground_state": {"method": "r²SCAN", "program": "dft", "energy_above_hull_meV_per_atom": 185, "magnetic_order": "antiferromagnetic"}, "notes_on_the_results": {"notes": ["By Löwdin's projections, Co's d orbitals hold 7.93 electrons, and dxy + dx²−y² − (dxz + dyz)/2 − dz² is −0.06, with z along the axis of Vzz. These counts move charge from anions to cations, so they compare only between sites with like neighbours, and to about 0.03 electron. A positive imbalance makes Vzz more positive, but uneven p orbitals, which aren't counted, often outweigh it.", "At La and Mn, a coarser mesh of k-points may change the gradient by up to a quarter, or by 0.04 × 10²¹ V/m² where it is small.", "The remaining notes are on the crystal's structure and ground state.", "In its magnetic order, a distortion strains the crystal by up to 2.4% and shifts atoms by up to 0.01 Å, which is averaged out in the structure that is given."]}, "run_times": {"this_property": ["r²SCAN single point with electric field gradients, 2 runs (10 atoms, spin-polarised): 2.7 min (1,920 k-points) and 3.5 min (960 k-points) on 16 vCPUs.", "r²SCAN single point (10 atoms, 480 k-points, spin-polarised): 1.9 min on 16 vCPUs (Intel Xeon).", "Together these used 2.2 vCPU-hours."]}}